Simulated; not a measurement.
{"formula": "CsRbAgCl3", "space_group": "P2_1/m", "property": "electric field gradients and quadrupole couplings", "method": {"name": "r²SCAN+rVV10", "program": "dft", "known_error": "In our tests on 74 crystals, 83 quadrupole couplings of various elements lay typically 10% from the measured ones, and within 25% four times in five, though small ones can be far off."}, "notes": ["The gradients are for atoms at rest. Vzz is the tensor's principal value of largest size. A coupling is the size of eQVzz/h, for the isotope's tabulated quadrupole moment Q (Stone, IAEA, INDC(NDS)-0833, 2021). A site's number counts its element's sites in the structure's order.", "The remaining notes are on the crystal's structure and ground state.", "r²SCAN+rVV10 puts Cu's and Ag's filled d levels too high, so such a compound's gap is typically 1 to 2 eV too narrow, and can close."], "caution": "Some of these results are doubtful; see the notes after them.", "values": {"sites": {"Cs": {"Vzz_1e21_V_per_m2": -4.29, "asymmetry": 0.96, "isotope": "133Cs", "quadrupole_coupling_size_MHz": 0.356, "highest_NQR_line_MHz": 0.069}, "Rb": {"Vzz_1e21_V_per_m2": -1.7, "asymmetry": 0.22, "isotope": "87Rb", "quadrupole_coupling_size_MHz": 5.5, "highest_NQR_line_MHz": 2.77}, "Ag": {"Vzz_1e21_V_per_m2": -3.67, "asymmetry": 0.68}, "Cl1": {"Vzz_1e21_V_per_m2": 7.95, "asymmetry": 0.08, "Vzz_axis": "along c (towards a neighbouring Ag)", "isotope": "35Cl", "quadrupole_coupling_size_MHz": 15.7, "highest_NQR_line_MHz": 7.86}, "Cl2": {"Vzz_1e21_V_per_m2": 0.65, "asymmetry": 0.22, "Vzz_axis": "at 47° to its shortest bond (to Rb)", "isotope": "35Cl", "quadrupole_coupling_size_MHz": 1.28, "highest_NQR_line_MHz": 0.645}, "Cl3": {"Vzz_1e21_V_per_m2": -6.5, "asymmetry": 0.39, "Vzz_axis": "at 72° to its shortest bond (to Ag)", "isotope": "35Cl", "quadrupole_coupling_size_MHz": 12.8, "highest_NQR_line_MHz": 6.58}}}, "structure": {"cell": {"a": 9.909, "b": 4.435, "c": 9.843, "beta": 100.44}, "sites": [["Cs", "2e", 0.1739, 0.25, 0.2104], ["Rb", "2e", 0.6469, 0.25, 0.1674], ["Ag", "2e", 0.0848, 0.25, 0.5901], ["Cl", "2e", 0.108, 0.25, 0.8491], ["Cl", "2e", 0.5842, 0.25, 0.8368], ["Cl", "2e", 0.8142, 0.25, 0.4957]], "relaxed_in": "r²SCAN+rVV10", "starting_structure": "a calculated one from the Alexandria database"}, "ground_state": {"method": "r²SCAN+rVV10", "program": "dft", "energy_above_hull_meV_per_atom": 55, "magnetic_order": "none"}, "notes_on_the_results": {"notes": ["By Löwdin's projections, Cl1's p orbital along the axis of Vzz holds 1.80 electrons, and the two across it 1.90 each on average; Cl2's p orbital along the axis of Vzz holds 1.89 electrons, and the two across it 1.90 each on average; Cl3's p orbital along the axis of Vzz holds 1.90 electrons, and the two across it 1.83 each on average. These counts move charge from anions to cations, so they compare only between sites with like neighbours, and to about 0.03 electron. In our tests an imbalance of under 0.2 electron followed the gradient poorly.", "Where the asymmetry is near 1, Vzz's sign and axis say little."]}, "run_times": {"this_property": ["r²SCAN+rVV10 single point with electric field gradients (12 atoms, 90 k-points): 6 s on 16 vCPUs (AMD EPYC).", "r²SCAN+rVV10 single point (12 atoms, 90 k-points): 18 s on 16 vCPUs (Intel Xeon).", "Together these used 6.4 vCPU-minutes."]}}